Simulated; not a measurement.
{"formula": "Ni2SbTe2", "space_group": "P6_3/mmc", "property": "plasma frequency and Fermi velocity", "method": {"name": "r²SCAN+rVV10", "program": "The DFT code and BoltzTraP2 26.3.1", "known_error": "In our tests on 28 metals, its plasma frequencies missed the measured ones by 13% in the median and were mostly too high, most of all in the magnets Fe and FeSn, at 1.7 and 2.6 times the measured."}, "notes": ["BoltzTraP2 interpolated the bands from 3672 irreducible k-points. The sums over the Fermi surface are at 300 K, without spin–orbit coupling. The plasma frequency is Drude's, unscreened. All electrons are taken to have one mean free path λ, which isn't calculated. Correlations that make electrons heavier are left out."], "structure": {"cell": {"a": 3.89, "c": 15.898}, "sites": [["Ni", "4e", 0, 0, 0.1675], ["Sb", "2c", "1/3", "2/3", 0.25], ["Te", "4f", "1/3", "2/3", 0.5914]], "relaxed_in": "r²SCAN+rVV10", "starting_structure": "a measured one from the Crystallography Open Database"}, "values": {"plasma_frequency_eV": 3.64, "rms_fermi_velocity_1e5_m_per_s": 4.96, "resistivity_times_mean_free_path_1e-16_ohm_m2": 19.4, "lowest_plasma_frequency_eV": 2.56, "highest_plasma_frequency_eV": 4.07, "resistivity_times_mean_free_path_along_best_axis_1e-16_ohm_m2": 15.6, "resistivity_times_mean_free_path_along_worst_axis_1e-16_ohm_m2": 37.7}, "ground_state": {"method": "r²SCAN+rVV10", "program": "dft", "energy_above_hull_meV_per_atom": 0, "magnetic_order": "none"}, "notes_on_the_results": {"notes": ["The plasma frequency is 4.07 eV in the ab plane and 2.56 along c, with a root mean square of 3.64.", "The resistivity times λ is 15.6 × 10⁻¹⁶ Ω m² in the ab plane and 37.7 along c, with a harmonic mean of 19.4."]}, "run_times": {"this_property": ["r²SCAN+rVV10 single point with band energies (10 atoms, 300 k-points, bands at 38 k-points): 21 s on 4 vCPUs (AMD EPYC).", "r²SCAN+rVV10 single point with band energies, 14 runs (10 atoms, 300 k-points): from 10 s (bands at 99 k-points) to 45 s (bands at 918 k-points) on 16 vCPUs (AMD EPYC), summing to 6.7 min.", "BoltzTraP2, band interpolation and Boltzmann transport, 5 runs (10 atoms): from 4 s (11 bands, 38 irreducible k-points) to 21 s (12 bands, 1,456 irreducible k-points) on 4 vCPUs (Intel Xeon), summing to 40 s.", "BoltzTraP2, band interpolation and Boltzmann transport (10 atoms, 12 bands, 3,672 irreducible k-points): 92 s on 32 vCPUs (Intel Xeon).", "Together these used 2.7 vCPU-hours."]}}